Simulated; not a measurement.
{"formula": "AgIn2PSe2", "space_group": "I-4m2", "property": "point defect", "of": {"defect": "Ag on In's site"}, "method": {"name": "r²SCAN+rVV10 supercell at one k-point, searched from several starting structures in PBEsol, corrected for its size, and set against HSE06's band edges", "program": "VASP 6.6.1, with our DFT code for the band edges and the permittivity, and pydefect 0.10.1 for the correction", "known_error": "This sort of defect wasn't checked systematically, but donors' levels deeper than 0.1 eV were 0.4 eV from measured ones on average, and anion vacancies' 0.6 eV; formation energies were 0.5 eV off for Schottky and Frenkel pairs, nearly all in halides, and a like calculation of neutral oxygen vacancies was 0.8 eV off."}, "notes": ["The remaining notes are on the crystal's structure and ground state.", "r²SCAN+rVV10 puts Cu's and Ag's filled d levels too high, so such a compound's gap is typically 0.6 to 1.1 eV too narrow, and can close."], "caution": "Some of these results are doubtful; see the notes after them.", "values": {"host_band_gap_eV": 0.86, "stable_charges": [0, -1, -2], "further_charges_may_be_stable": true, "transition_levels": [{"charges": "0/-1", "above_valence_band_eV": null, "below_conduction_band_eV": null}, {"charges": "-1/-2", "above_valence_band_eV": 0.84, "below_conduction_band_eV": 0.01}], "formation_energy_with_fermi_level_at_valence_band_top_eV": {"0": 2.05, "-1": 2.06, "-2": 2.91}, "formation_energy_with_fermi_level_in_mid_gap_eV": 1.64, "growth_for_these_energies": {"favours_the_defect": "most", "chemical_potentials_from_elements_at_0_K_eV": {"Ag": 0.0, "In": -0.64}, "in_equilibrium_with": ["the phases into which the crystal would decompose, in its place", "elemental Ag", "solid AgP₂ from the Materials Project", "solid InP from the Materials Project"]}, "unpaired_electrons": {"0": 2, "-1": 1, "-2": 0}}, "structure": {"cell": {"a": 4.18, "c": 18.456}, "sites": [["Ag", "2a", 0, 0, 0], ["In", "4e", 0, 0, 0.3289], ["P", "2c", 0, 0.5, 0.25], ["Se", "4f", 0, 0.5, 0.5865]], "relaxed_in": "r²SCAN+rVV10", "starting_structure": "a calculated one, made by putting other elements into a structure from the Materials Project or the Crystallography Open Database and relaxing it with the learned potential PET-OMat"}, "ground_state": {"method": "r²SCAN+rVV10", "program": "our DFT code", "energy_above_hull_meV_per_atom": 16, "magnetic_order": "none"}, "notes_on_the_results": {"notes": ["Charges from +2 to −4 were calculated, in a supercell of 54 atoms whose images lie 12.5 Å apart. There, at one mean-value k-point, away from Γ, VASP relaxed 21 defect structures with PBEsol, and then, with r²SCAN+rVV10, the best at each charge that the defect held. A relaxation stops, often at its first step in the second functional, once it is predicted to gain under 4 meV more in the first or 8 meV in the second, and that gain is counted. One that runs out of steps may have up to 50 meV left. The size correction (after Kumagai and Oba) uses a static permittivity of 10.1 to 11.3 by axis, from our DFT code's perturbation theory with r²SCAN. That functional gives this crystal a direct gap of only 0.37 eV, so the permittivity is a rough one, from a coarse k-mesh that avoids the points of high symmetry.", "Aligned by the mean electrostatic potential, HSE06's valence-band top lies 0.34 eV below r²SCAN+rVV10's, and its conduction-band bottom 0.20 eV above r²SCAN+rVV10's, whose gap is 0.31 eV with the supercell's settings. Unless it is said below, a deep level stays put while those edges move, so its depth changes by that edge's shift.", "At a charge of 0 the hole has a wide orbital made of the band's own states, so that hole's energy is counted from the valence-band top, and moves with it from r²SCAN to HSE06. It isn't clear whether one of its orbitals shifts with a band edge from r²SCAN to HSE06, which leaves its donor level and its acceptor level unsettled.", "At a charge of −2, it has 2 P at 2.43 Å and 2 Se at 2.62 to 2.65 Å, where In had 2 P at 2.55 Å and 2 Se at 2.61 Å. At a charge of −1, with one unpaired electron and 60% of the atoms' spin on three Se, three Ag and one P, it has 2 P at 2.43 Å and 2 Se at 2.61 to 2.64 Å, where In had 2 P at 2.55 Å and 2 Se at 2.61 Å. At a charge of 0, with two unpaired electrons, it has 2 P at 2.44 Å and 2 Se at 2.60 to 2.63 Å, where In had 2 P at 2.55 Å and 2 Se at 2.61 Å.", "These energies put the crystal 16 meV per atom above its competing phases of other formulas, which is within the functional's error, so it is taken as level with them, which narrows the chemical potentials' range or fixes them.", "Where Ag has a partly filled d or f shell, its levels are less sure, since r²SCAN misplaces such a shell. That near the conduction-band bottom, and at so high a charge, (−1/−2) may not lie in the gap at all, given the error of the correction for the cell's size.", "These further numbers aren't settled. At a charge of −1 the search for a trapped hole found one that is bound by 0.65 eV, but only 18% of it lies on its leading atom.", "These numbers aren't settled, and are only for information. Counted from the valence-band top, the runs put the level (0/−1) at 0.02 eV.", "The level (−1/−2) lies inside r²SCAN's own conduction band, and would leave the gap if it moved with that edge to HSE06's. The depth of the level (−1/−2) is nearly all the valence-band top's move to HSE06's and the size correction, so it may in truth be shallow. Each charge's spin was chosen at a k-point that splits degenerate levels, and in PBEsol unless another came close there, so a higher one may be the true one. Only the nearest neighbours are listed, so longer bonds may be left out."]}, "run_times": {"this_property": ["Our DFT code, r²SCAN single point, 2 runs (6 atoms): 8 s (64 k-points) and 12 s (243 k-points) on 4 vCPUs (AMD EPYC).", "Our DFT code, r²SCAN single point with band energies, 4 runs (6 atoms): from 8 s (147 k-points, bands at 4 k-points) to 20 s (144 k-points, bands at 92 k-points) on 4 vCPUs (AMD EPYC), summing to 49 s.", "Our DFT code, HSE06 single point, 2 runs (6 atoms, 147 k-points): 35 to 42 s each on 16 vCPUs (AMD EPYC).", "Our DFT code, r²SCAN DFPT permittivity and Born charges with their ground state (6 atoms, 64 k-points): 3.1 min on 4 vCPUs (AMD EPYC).", "Our DFT code, r²SCAN DFPT Γ-point phonons with their ground state (6 atoms, 64 k-points): 12 min on 4 vCPUs (AMD EPYC).", "pydefect, finite-size charge corrections, 24 runs: 2 to 5 s each on 4 vCPUs, summing to 58 s.", "Its runs, timed or not, include those on the perfect crystal, and any on an element, but not those behind its hull of competing phases."]}}